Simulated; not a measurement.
{"formula": "RbMgCoCl5", "space_group": "C2/c", "property": "relaxed structure and formation energy", "method": {"name": "r²SCAN+U+rVV10 (U = 2.3 eV on Co)", "program": "dft", "known_error": "On oxides and halides with a U in our tests, it missed measured formation enthalpies by 0.03 eV per atom and volumes by 2% on average. Its competing phases and elements may have used any of our builds. Put on one zero, their energies agreed within 0.13 meV per atom in nine of ten, but about one magnetic run in fifty ended in another state."}, "notes": ["A learned potential took the relaxation's first steps, and DFT finished it. No distortion of lower symmetry was looked for, except any that an order of spins or orbitals brings, so the crystal may be unstable against one.", "The hull is built from a list of measured and predicted phases of these elements, in the same method. Most of those were relaxed by a learned potential and then loosely by DFT, which in a few left the potential's cell as it was.", "The energies of the metals with a U, and of O₂, F₂ and Cl₂, each have a shift that is fitted to measured formation enthalpies.", "A label such as Cl1 counts that element's sites, in the structure's order.", "The formation energy is relative to bcc Rb, hcp Mg, Co's fitted energy and Cl₂'s fitted energy.", "Our list of phases has no other structure of this formula, so none was compared.", "Its gap is called direct or indirect in the zone of the magnetic cell, which is twice as large as the crystal's primitive cell and folds its bands.", "In our tests on five chlorides and bromides, the gap in r²SCAN with a U was up to 1.5 eV too narrow.", "r²SCAN+U+rVV10 can choose the wrong magnetic order, or give one to a crystal that really has none."], "caution": "Some of these results are doubtful; see the notes after them.", "structure": {"cell": {"a": 8.58, "b": 11.482, "c": 9.053, "beta": 111.41}, "sites": [["Rb", "4e", 0, 0.3457, 0.25], ["Mg", "4a", 0, 0, 0], ["Co", "4e", 0, 0.6883, 0.25], ["Cl", "4e", 0, 0.0676, 0.25], ["Cl", "8f", 0.1094, 0.2002, 0.6039], ["Cl", "8f", 0.1931, 0.4235, 0.9401]], "relaxed_in": "r²SCAN+U+rVV10 (U = 2.3 eV on Co)", "before_relaxation": {"source": "a calculated one from the Alexandria database", "space_group": "C2/c", "cell": {"a": 8.825, "b": 11.699, "c": 9.233, "beta": 112.51}, "sites": [["Rb", "4e", 0, 0.3421, 0.25], ["Mg", "4a", 0, 0, 0], ["Co", "4e", 0, 0.6897, 0.25], ["Cl", "4e", 0, 0.0649, 0.25], ["Cl", "8f", 0.1028, 0.2001, 0.6059], ["Cl", "8f", 0.1918, 0.4236, 0.9277]]}}, "values": {"formation_energy_eV_per_atom": -1.753, "energy_above_hull_meV_per_atom": 44, "band_gap_eV": 3.75, "gap_is_direct": false, "least_direct_gap_eV": 3.77, "density_g_per_cm3": 2.77, "volume_Å3_per_atom": 25.95, "magnetic_order": "antiferromagnetic", "kind_of_order_is_decided_in_this_method": true, "net_moment_μB_per_formula_unit": 0.0, "dimensions_of_bonding": 3, "is_polar": false, "nearest_neighbours_Å": {"Co–Cl": 2.28, "Mg–Cl": 2.39, "Rb–Cl": 3.17}, "neighbours": {"Rb": "9 Cl (7 at 3.17 to 3.43 and 2 at 3.85 Å)", "Mg": "6 Cl (2 at 2.39, 2 at 2.53 and 2 at 2.64 Å) [MgCl₆ octahedron, uneven bonds, angles 86 to 94°]", "Co": "4 Cl (2 at 2.28 and 2 at 2.30 Å) [CoCl₄ tetrahedron, angles 103 to 114°]", "Cl1": "2 Mg at 2.39 Å (142° apart) and 1 Rb at 3.19 Å", "Cl2": "1 Co at 2.28 Å, 1 Mg at 2.53 Å and 2 Rb at 3.17 and 3.43 Å", "Cl3": "1 Co at 2.30 Å, 1 Mg at 2.64 Å and 2 Rb at 3.26 and 3.85 Å"}, "shortest_distances_of_other_pairs_Å": {"Rb–Co": 3.93}, "lowest_mixture_of_other_formulas": [{"formula": "RbMgCl3", "space_group": "P6_3/mmc", "share_of_atoms": 0.625, "formation_energy_eV_per_atom": -2.24, "structure_is_from": "the Materials Project"}, {"formula": "CoCl2", "space_group": "R-3m", "share_of_atoms": 0.375, "formation_energy_eV_per_atom": -1.06, "structure_is_from": "the Materials Project"}], "energy_above_that_mixture_meV_per_atom": 44}, "notes_on_the_results": {"notes": ["The lowest orders that were compared lie within 1 meV per magnetic atom of each other, so in this method the crystal would order only below about 10 K, if at all, unless other pairs of spins couple more strongly.", "Through its 6 Cl, Mg shares corners with 2 Mg (Mg–Cl–Mg 142°) and 4 Co. Through its 4 Cl, Co shares corners with 4 Mg. That count leaves out Rb.", "Occupations of the d shells' natural orbitals, out of 1 for each spin, with U = 2.3 eV on Co: Co, majority 1.00 × 5 and minority 0.99 × 2, 0.11, 0.10 × 2.", "The electrons with a U may settle in several states, and this is the lowest that a search found in this cell."]}, "run_times": {"relaxation_and_ground_state": ["The learned potential PET-OMat, first guess at the structure, which DFT may not use (16 atoms): 12 s on 4 vCPUs (AMD EPYC).", "r²SCAN+U+rVV10 single point, 10 runs (16 atoms): from 6 s (18 k-points, light settings) to 44 s (24 k-points, spin-polarised) on 4 vCPUs, summing to 2.9 min.", "r²SCAN+U+rVV10 single point, 13 runs (spin-polarised): from 10 s (32 atoms, 9 k-points, light settings) to 32 s (32 atoms, 48 k-points) on 16 vCPUs, summing to 4.0 min.", "r²SCAN+U+rVV10 search for the lowest filling of the orbitals, 2 runs (spin-polarised, light settings): 52 s (32 atoms, 4 k-points) and 1.9 min (16 atoms, 9 k-points) on 4 vCPUs (AMD EPYC).", "r²SCAN+U+rVV10 relaxation (16 atoms, 24 k-points, spin-polarised, 5 steps): 22 s on 16 vCPUs (Intel Xeon).", "r²SCAN+U+rVV10 single point with band energies, 2 runs (32 atoms, 48 k-points, spin-polarised): 89 s (bands at 45 k-points) and 3.5 min (bands at 63 k-points) on 16 vCPUs (Intel Xeon).", "Together these used 2.9 vCPU-hours."]}}